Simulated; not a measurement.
{"formula": "Ca2LaZn4", "space_group": "Immm", "property": "orbital make-up of the electronic states", "method": {"name": "r²SCAN, with Löwdin's projections of the states", "program": "our DFT code", "known_error": "In our tests on 61 crystals, our DFT code and VASP agreed within 0.05 eV on a centre and 1 point on a share nine times in ten, but another choice of orbitals often changes a share by 10 to 60% of itself, and typically moves a centre by 0.1 eV, or by 0.3 for an early metal's d and 0.7 for a metal's p."}, "notes": ["Our DFT code projects the states on free atoms' orbitals, made orthogonal by Löwdin's method, and our own script averages over energy, so counts and shares are approximate.", "A shell's centre is the mean energy of the middle 80% of its filled states, over all its element's atoms, and its marks are the means around their 10% and 90% points. Its count includes its share of the bonds, so a formally empty shell has one too.", "In our tests against measurement (in arXiv:1505.05245 and arXiv:2007.11150), r²SCAN put the d states of Zn and Cd 1.6 to 3.2 eV too high.", "Energies are from the Fermi level, and states are counted down to −12 eV, or −17 for La 5d and Zn 3d. A shell may have gaps between its marks, so its centre is a mean and needn't be a level. Weight in a distant band can pull a mark far out, and the centre too.", "Densities of states are of both spins, and are converged to about 5%, except beside narrow peaks and in dips. Those at the Fermi level are averaged over about 0.1 eV, so beside a steep edge they take in its tail.", "The empty d shell of Ca is projected on for the shares, and not for the counts.", "The d shells of Ca and La are wide enough to take in part of the neighbours' states, so their weight in the filled states and at the Fermi level can be too high.", "The f shell of La is empty in the free atom, so its count is mixed in from other states, and its weight in the filled states and at the Fermi level depends much on the projection."], "caution": "Some of these results are doubtful; see the notes after them.", "values": {"filled_shells": {"La 5d": {"electrons_per_atom": 2.9, "centre_eV": -1.71, "lower_mark_eV": -5.3, "upper_mark_eV": -0.2}, "La 4f": {"electrons_per_atom": 0.2, "centre_eV": -1.16, "lower_mark_eV": -4.6, "upper_mark_eV": -0.1}, "Zn 3d": {"electrons_per_atom": 10.0, "centre_eV": -7.28, "lower_mark_eV": -7.6, "upper_mark_eV": -7.0}}, "states_at_the_fermi_level_per_eV_per_atom": 0.74, "mean_states_per_eV_per_atom_in_ranges_from_the_fermi_level": {"−1.5 to 0 eV": 0.58, "−0.3 to 0 eV": 0.76, "0 to 0.3 eV": 0.8, "0 to 1.5 eV": 0.73}, "shares_at_the_fermi_level_percent": {"La 5d": 28, "Ca 3d": 26, "La 4f": 3, "Zn 3d": 1, "the rest": 43}, "states_at_the_fermi_level_per_eV_per_atom_of_its_element": {"Ca 3d": 0.66, "La 5d": 1.44, "La 4f": 0.14, "Zn 3d": 0.007}}, "structure": {"cell": {"a": 3.987, "b": 4.519, "c": 19.298}, "sites": [["Ca", "4i", 0, 0, 0.312], ["La", "2b", 0, 0.5, 0.5], ["Zn", "4i", 0, 0, 0.1346], ["Zn", "4j", 0.5, 0, 0.4337]], "relaxed_in": "r²SCAN", "starting_structure": "a calculated one from the Alexandria database"}, "ground_state": {"method": "r²SCAN", "program": "our DFT code", "energy_above_hull_meV_per_atom": 18, "magnetic_order": "none"}, "notes_on_the_results": {"notes": ["Within 1.5 eV of the Fermi level the density of states, per eV and atom and averaged over about 0.1 eV, is highest (0.85) at +1.30 eV. Within 1.5 eV of the Fermi level it is lowest (0.39) at −1.35 eV.", "The rest of the states lies in shells that aren't named, such as most elements' outer s, or in no orbital, as between the atoms. At the Fermi level it is so large that the named shells are a poor description. Most metals' empty p shells aren't projected on, so their neighbours' counts and shares take in part of that weight."]}, "run_times": {"this_property": ["Our DFT code, r²SCAN single point with density of states, 2 runs (7 atoms, 9×9×9 k-mesh, 17×17×17 k-mesh for the density of states): 40 to 41 s each on 16 vCPUs (AMD EPYC).", "Of these, the runs added for the analysis of the shells (methods run: r²SCAN) used 11 vCPU-minutes.", "Of these, the runs added for the analysis of the Fermi level (methods run: r²SCAN) used 11 vCPU-minutes.", "A calculation may also rest on runs that weren't added for it."]}}